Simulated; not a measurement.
{"material": "amorphous Ge₂₉Sb₁₉Si₁₃Se₃₉", "nominal_atomic_percent": {"Ge": 29.0, "Sb": 19.0, "Se": 39.0, "Si": 13.0}, "how_its_cells_were_made": "A learned potential (a NEP) cooled 6 melts of about 100 atoms (starting temperature 1200 K) at 0.7 K/ps, under 0.3 GPa, and another, PET-MAD, annealed them. VASP, in r²SCAN+rVV10 without spin, then relaxed each glass's atoms and volume at 0 K. The melts were cooled under a load, which was chosen to bring six trial glasses near their measured densities. So fast a quench leaves more disorder than a real glass has, and the composition may really crystallise or unmix.", "cell": "Number 2 of 6. One cell's values scatter about the glass's.", "atoms_in_the_cell": {"Ge": 30, "Sb": 20, "Se": 40, "Si": 13}, "structure": {"method": "A learned potential's quench, last relaxed in r²SCAN+rVV10 by our DFT code.", "cubic_cell_side_angstrom": 14.302, "positions_angstrom": {"Ge": [[9.99, 11.81, 14.29], [0.67, 2.0, 1.2], [6.65, 2.39, 6.81], [7.86, 3.01, 11.01], [12.33, 11.89, 1.03], [6.88, 5.02, 0.02], [11.71, 13.32, 4.51], [4.77, 12.66, 5.92], [6.08, 7.37, 0.03], [12.44, 10.11, 2.74], [1.85, 1.06, 13.53], [1.22, 5.72, 13.33], [7.83, 0.05, 6.64], [2.32, 7.87, 13.88], [2.74, 8.71, 1.85], [1.56, 13.69, 4.27], [11.76, 5.86, 7.31], [1.68, 10.98, 1.97], [3.87, 2.37, 2.89], [7.03, 10.78, 7.93], [8.38, 8.25, 0.17], [8.76, 10.28, 1.46], [1.51, 2.45, 11.4], [0.18, 11.4, 0.01], [0.43, 9.27, 13.15], [1.13, 13.09, 12.88], [8.54, 13.87, 13.99], [5.2, 8.62, 1.96], [4.97, 1.66, 5.08], [13.39, 13.47, 2.65]], "Sb": [[9.04, 5.05, 12.76], [3.57, 4.87, 1.95], [6.08, 13.46, 12.93], [12.36, 8.12, 13.88], [7.88, 4.66, 2.43], [3.1, 4.82, 11.61], [4.28, 0.98, 0.38], [13.13, 2.43, 10.55], [0.76, 4.63, 1.4], [6.29, 11.12, 2.03], [13.09, 5.99, 12.17], [1.29, 7.78, 3.94], [9.73, 2.53, 2.0], [12.69, 3.41, 13.31], [9.9, 6.2, 1.05], [13.08, 7.58, 2.38], [13.71, 4.91, 8.91], [4.6, 3.74, 13.77], [0.32, 10.53, 4.25], [4.47, 7.77, 12.31]], "Se": [[2.59, 0.61, 10.16], [13.64, 13.45, 11.32], [9.64, 1.07, 12.41], [3.14, 12.82, 2.52], [5.66, 11.08, 13.77], [12.8, 7.88, 6.43], [9.72, 6.66, 8.35], [4.06, 9.91, 9.37], [2.14, 6.91, 8.3], [1.58, 1.81, 3.47], [7.78, 4.4, 6.08], [6.01, 7.29, 3.76], [9.39, 2.84, 9.01], [6.07, 13.19, 8.05], [11.47, 10.62, 10.65], [6.9, 10.53, 5.3], [9.57, 8.24, 4.53], [10.81, 14.06, 9.28], [11.26, 1.07, 5.7], [0.44, 4.16, 6.63], [9.58, 12.3, 4.04], [11.27, 4.99, 5.08], [3.19, 0.46, 6.13], [7.85, 0.81, 1.56], [5.8, 1.7, 10.46], [1.25, 11.93, 8.39], [3.73, 5.11, 5.14], [6.4, 14.06, 4.49], [12.61, 12.14, 6.43], [0.41, 9.16, 10.73], [8.22, 11.99, 10.86], [14.08, 0.89, 7.92], [3.38, 9.37, 5.68], [3.26, 3.36, 8.43], [6.64, 5.11, 9.62], [12.76, 1.27, 1.64], [5.86, 7.54, 7.38], [9.12, 8.53, 12.21], [9.45, 11.01, 7.46], [2.91, 11.76, 11.94]], "Si": [[5.59, 8.71, 5.44], [10.16, 10.16, 3.4], [2.02, 10.68, 10.15], [8.49, 4.75, 8.2], [3.76, 8.35, 7.73], [9.73, 10.73, 12.12], [12.11, 14.11, 7.4], [11.61, 7.19, 4.59], [10.03, 11.9, 9.4], [10.16, 2.94, 13.71], [5.51, 3.21, 8.77], [0.72, 13.84, 9.53], [2.54, 4.99, 6.96]]}}, "density": {"method": "The volume that VASP's r²SCAN+rVV10 gave after the learned potential's quench.", "known_error": "It was about 4% under the measured density in 32 chalcogenide glasses and films.", "g_per_cm3": 4.62}, "thermal_conductivity": {"method": "Calculated by the harmonic theory of Allen and Feldman, in r²SCAN+rVV10 without spin, by our plane-wave PAW DFT code. That relaxed the cell's atoms again at its volume, to 0.003 eV/Å, and found its force constants by perturbation theory, at 300 eV and Γ. They were interpolated to 4×4×4 wavevectors. The long-ranged forces of the Born charges are left out in this cell, where the filled and empty levels at that k-point, which may be a defect's, lie within 0.5 eV, and the levels there are smeared by 0.05 eV. A mode's diffusivity sums its couplings to the others by the heat flux, and we gave that sum's delta function a Gaussian's standard deviation of 0.43 meV, which is four spacings of the lower half of the modes. The modes have Bose–Einstein statistics, and the structure is frozen at every temperature. Anharmonicity, the long free paths of sound waves, any electrons' heat and a film's interfaces are left out.", "known_error": "It usually reads low, and it failed its check on changes. For about 35 chalcogenide glasses and films at room temperature, it gave a median of about 0.75 of the measured value, and 0.6 to 1.15 for eight in ten. Most bulk selenides read about 0.7, as did Ge₂Sb₂Te₅, the best-measured film, while one laboratory's films and two Te-rich glasses mostly read high. It followed the changes among bulk Ge–Ga–Se glasses, but among like tellurides it did worse than assuming none. Other temperatures are unchecked, and many such glasses soften or crystallise below 600 K.", "at_300_k_w_per_m_k": 0.167, "along_x_y_and_z_at_300_k_w_per_m_k": [0.171, 0.174, 0.157], "by_temperature_w_per_m_k": {"100 K": 0.151, "150 K": 0.161, "200 K": 0.164, "250 K": 0.166, "300 K": 0.167, "400 K": 0.169, "500 K": 0.169, "600 K": 0.169}}, "run_times": ["r²SCAN+rVV10 relaxation, perturbation theory and Allen–Feldman sums in our DFT code (103 atoms): 922 s on 16 vCPUs (AMD EPYC)."]}